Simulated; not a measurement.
{"formula": "ZnGa2S4", "space_group": "P-42m", "property": "Bader charges", "method": {"name": "r²SCAN, with Bader's analysis of the density", "program": "our DFT code", "known_error": "In our tests on over 100 crystals, our DFT code's and VASP's mean charges of an element differed by 0.01 e in the median, and by about 0.3 e at most, in perchlorates, where our DFT code's match a calculation with all the electrons."}, "notes": ["A Bader charge is not an oxidation state: in a salt it's usually smaller, and in an alloy it also counts how the atoms share the space.", "Our own script averages the atoms' charges, and gives any maximum of the density on a bond between two like atoms of a non-metal or metalloid to those atoms.", "The remaining notes are on the crystal's structure and ground state.", "A real form can lie above another if it is made at high pressure or temperature. DFT can also misrank two forms, as r²SCAN puts rutile above anatase, and hcp Co above bcc.", "The gap in r²SCAN is typically 20 to 30% too narrow, by our tests."], "caution": "The crystal's structure or ground state is in some doubt; see the notes after the results.", "values": {"mean_charges_e": {"Zn": 0.96, "Ga": 1.32, "S": -0.9}, "mean_basin_volumes_Å3": {"Zn": 13.1, "Ga": 12.5, "S": 26.8}}, "structure": {"cell": {"a": 5.191, "c": 5.387}, "sites": [["Zn", "1a", 0, 0, 0], ["Ga", "2f", 0.5, 0, 0.5], ["S", "4n", 0.2621, 0.2621, 0.2453]], "relaxed_in": "r²SCAN", "starting_structure": "a calculated one from the Materials Project"}, "ground_state": {"method": "r²SCAN", "program": "our DFT code", "energy_above_hull_meV_per_atom": 9, "magnetic_order": "none"}, "notes_on_the_results": {"notes": ["The remaining notes are on the crystal's structure and ground state.", "The crystal lies 9 meV per atom above another structure of this formula, one from the Materials Project in space group I-4."]}, "run_times": {"this_property": ["Our DFT code, r²SCAN single point with Bader charges (7 atoms, 250 k-points): 12 s on 4 vCPUs (AMD EPYC)."]}}